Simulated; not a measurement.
{"formula": "Sr3O(CO4)", "space_group": "I4/mcm", "property": "electric field gradients and quadrupole couplings", "method": {"name": "r²SCAN", "program": "dft", "known_error": "In our tests on 74 crystals, 83 quadrupole couplings of various elements lay typically 10% from the measured ones, and within 25% four times in five, though small ones can be far off."}, "notes": ["The gradients are for atoms at rest. Vzz is the tensor's principal value of largest size. A coupling is the size of eQVzz/h, for the isotope's tabulated quadrupole moment Q (Stone, IAEA, INDC(NDS)-0833, 2021). A site's number counts its element's sites in the structure's order.", "The remaining notes are on the crystal's structure and ground state.", "The gap in r²SCAN is typically 20 to 30% too narrow, by our tests."], "values": {"sites": {"Sr1": {"Vzz_1e21_V_per_m2": -10.8, "asymmetry": 0.0, "isotope": "87Sr", "quadrupole_coupling_size_MHz": 79.4, "highest_NQR_line_MHz": 13.2}, "Sr2": {"Vzz_1e21_V_per_m2": -9.37, "asymmetry": 0.59, "isotope": "87Sr", "quadrupole_coupling_size_MHz": 69.1, "highest_NQR_line_MHz": 11.2}, "C": {"Vzz_1e21_V_per_m2": -0.032, "asymmetry": 0.0}, "O1": {"Vzz_1e21_V_per_m2": 0.023, "asymmetry": 0.0, "Vzz_axis": "along c (towards a neighbouring Sr)", "isotope": "17O", "quadrupole_coupling_size_MHz": 0.014, "highest_NQR_line_MHz": 0.004}, "O2": {"Vzz_1e21_V_per_m2": 13.9, "asymmetry": 0.1, "Vzz_axis": "towards a neighbouring C", "isotope": "17O", "quadrupole_coupling_size_MHz": 8.62, "highest_NQR_line_MHz": 2.58}}}, "structure": {"cell": {"a": 6.816, "c": 10.023}, "sites": [["Sr", "4a", 0, 0, 0.25], ["Sr", "8h", 0.1814, 0.6814, 0], ["C", "4b", 0, 0.5, 0.25], ["O", "4c", 0, 0, 0], ["O", "16l", 0.1182, 0.6182, 0.3328]], "relaxed_in": "r²SCAN", "starting_structure": "a guess, made by putting other elements into a known structure and scaling its cell"}, "ground_state": {"method": "r²SCAN", "program": "dft", "energy_above_hull_meV_per_atom": 71, "magnetic_order": "none"}, "notes_on_the_results": {"notes": ["By Löwdin's projections, O1's p orbital along the axis of Vzz holds 1.68 electrons, and the two across it 1.67 each on average; O2's p orbital along the axis of Vzz holds 1.38 electrons, and the two across it 1.76 each on average. These counts move charge from anions to cations, so they compare only between sites with like neighbours, and to about 0.03 electron. In our tests such counts followed large changes of a gradient, but not always those of about 10%."]}, "run_times": {"this_property": ["r²SCAN single point with electric field gradients (18 atoms, 200 k-points): 10 s on 4 vCPUs (AMD EPYC).", "r²SCAN single point (18 atoms, 200 k-points): 12 s on 4 vCPUs (AMD EPYC).", "Together these used 88 vCPU-seconds."]}}